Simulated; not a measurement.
{"formula": "NaPuO2(CO3)", "space_group": "P6_3/mmc", "property": "refractive index and optical absorption", "method": {"name": "r²SCAN by independent particles, moved to HSE06's gap, without excitons, local fields, phonons or spin–orbit coupling", "program": "dft", "known_error": "We have no test on magnets, and in our tests on 54 other crystals with direct gaps over 1.2 eV, it missed the refractive index measured below the gap by 3% on average."}, "notes": ["Spin–orbit coupling, which is left out, splits a partly filled f shell, and may change the gap and this spectrum markedly.", "The onsets share the error of HSE06's gap. We have no test on such magnets, and in our tests on four magnetic dioxides of actinides HSE06 missed the measured gap by 0.3 eV on average.", "The remaining notes are on the crystal's structure and ground state.", "A partly filled 5f shell has several states in r²SCAN, and a calculation can end in one that is up to 0.1 eV per atom above the lowest, with another gap and another ranking of the magnetic orders.", "r²SCAN puts the filled 5f levels of plutonium too high and the empty ones too low, so the real gap may be much wider than r²SCAN's, as it was by 1.5 to 2 eV in our tests of three dioxides.", "With spin–orbit coupling a gap in r²SCAN is usually too narrow, so it needn't be nearer the real one than the gap without.", "r²SCAN can choose the wrong magnetic order, or give one to a crystal that really has none."], "caution": "The crystal's structure or ground state is in some doubt; see the notes after the results.", "values": {"refractive_index_at_long_wavelengths": 1.73, "electronic_permittivity": 2.99, "refractive_index_at_589_nm": 1.75, "refractive_index_at_589_nm_by_polarisation": {"across c": 1.68, "along c": 1.88}, "birefringence_at_long_wavelengths": 0.198, "birefringence_at_589_nm": 0.206, "abbe_number": 63, "onset_of_direct_absorption_at_1_per_μm_eV": 5.52, "onset_above_band_gap_eV": 0.98, "onset_of_direct_absorption_at_10_per_μm_eV": 7.43, "direct_absorption_at_589_nm_per_μm": 0, "efficiency_of_an_ideal_solar_cell_0.5_μm_thick_by_direct_absorption_percent": 0.0}, "structure": {"cell": {"a": 5.048, "c": 9.233}, "sites": [["Na", "2a", 0, 0, 0], ["Pu", "2c", "1/3", "2/3", 0.25], ["C", "2d", "1/3", "2/3", 0.75], ["O", "4f", "1/3", "2/3", 0.0555], ["O", "6h", 0.8135, 0.627, 0.25]], "relaxed_in": "r²SCAN", "starting_structure": "a calculated one, made by putting other elements into a structure from the Materials Project or the Crystallography Open Database and relaxing it with the learned potential PET-OMat"}, "ground_state": {"method": "r²SCAN", "program": "dft", "energy_above_hull_meV_per_atom": 13, "magnetic_order": "antiferromagnetic"}, "notes_on_the_results": {"notes": ["Every transition is moved up by 2.40 eV, which makes the least direct gap 4.59 eV, as in HSE06. The band gap in HSE06 is 4.53 eV, and without phonons nothing is absorbed between the two.", "The transition across r²SCAN's least direct gap is forbidden or nearly so: its Kane energy 2|p|²/m is under 0.01 eV. The first transition at that point whose mean Kane energy is 1 eV or more lies 3.03 eV higher.", "Direct absorption that is under 1 per μm, but can still matter in a thick piece, begins at the least direct gap of 4.59 eV.", "Some polarisation reaches 1 per μm at 4.95 eV, and each has done so by 6.03 eV. But they don't all reach it at once until 7.33 eV. By axis, it is first reached at 5.51 eV across c and 6.03 eV along c.", "Up to 12 eV, the mean ε₂, smoothed by 0.1 eV, has peaks of 2.1 at 7.7 eV, 2.6 at 8.5 eV, 4.3 at 10.9 eV and 4.6 at 11.8 eV.", "The shift exceeds the gap that it corrects, so the strength of the absorption near the edge is uncertain. Where that absorption is strong, the index is uncertain too, even at long wavelengths. In a magnet one shift for all transitions is crude, and those within an ion's own shell, which colour many such crystals, are missing. Local fields, which are strong in a molecule or a molecular ion, would lower the index most along its bonds, and can halve the birefringence, though they hardly changed a carbonate's. With Pu, spin–orbit coupling could lower the edge by anything from almost nothing to about 1.2 eV, and no value from this spectrum is corrected for that. If p, d or f levels of Pu form a band edge, spin–orbit coupling mixes them, which can brighten a weak or forbidden transition, though not one that parity forbids, and can shrink the spread between polarisations. r²SCAN misplaces the f levels of Pu, so the transitions from or to them are unreliable.", "The remaining notes are on the crystal's structure and ground state.", "The crystal lies 13 meV per atom above another structure of this formula, one built by analogy with a form of NaNpCO₅, in space group Pmn2_1.", "The ground state's moments on plutonium are the spins alone, without the orbital moments that spin–orbit coupling brings. The real moments on plutonium, and their order, may be quite different, or they may vanish."]}, "run_times": {"this_property": ["HSE06 single point, 2 runs (32 atoms, 16 k-points, spin-polarised): 2.4 to 4.5 min each on 16 vCPUs.", "PBEsol+U single point, 2 runs (32 atoms, 12 k-points, spin-polarised): 26 to 38 s each on 4 vCPUs (Intel Xeon).", "PBEsol+U search for the lowest filling of the orbitals (32 atoms, 12 k-points, spin-polarised, light settings): 1.8 min on 4 vCPUs (Intel Xeon).", "r²SCAN single point with independent-particle optics, 2 runs (32 atoms, 128 k-points, spin-polarised): 47 s (1 k-point for the optics, 93 empty bands) and 37 min (138 empty bands, k·p interpolation between the k-points) on 16 vCPUs (Intel Xeon).", "Together these used 12 vCPU-hours."]}}